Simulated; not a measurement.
{"formula": "ScTi2In4", "space_group": "I4/mmm", "property": "orbital make-up of the electronic states", "method": {"name": "r²SCAN, with Löwdin's projections of the states", "program": "our DFT code", "known_error": "In our tests on 61 crystals, our DFT code and VASP agreed within 0.05 eV on a centre and 1 point on a share nine times in ten, but another choice of orbitals often changes a share by 10 to 60% of itself, and typically moves a centre by 0.1 eV, or by 0.3 for an early metal's d and 0.7 for a metal's p."}, "notes": ["Our DFT code projects the states on free atoms' orbitals, made orthogonal by Löwdin's method, and our own script averages over energy, so counts and shares are approximate.", "A shell's centre is the mean energy of the middle 80% of its filled states, over all its element's atoms, and its marks are the means around their 10% and 90% points. Its count includes its share of the bonds, so a formally empty shell has one too.", "Energies are from the Fermi level, and states are counted down to −17 eV. A shell may have gaps between its marks, so its centre is a mean and needn't be a level. Weight in a distant band can pull a mark far out, and the centre too.", "Densities of states are of both spins, and are converged to about 5%, except beside narrow peaks and in dips. Those at the Fermi level are averaged over about 0.1 eV, so beside a steep edge they take in its tail.", "The rest of the states lies in shells that aren't named, such as most elements' outer s, or in no orbital, as between the atoms. Most metals' empty p shells aren't projected on, so their neighbours' counts and shares take in part of that weight.", "The d shell of Sc is wide enough to take in part of the neighbours' states, so its weight in the filled states and at the Fermi level can be too high.", "These states are calculated without spin–orbit coupling, which would split In 5p.", "The remaining notes are on the crystal's structure and ground state.", "r²SCAN can give a metal moments that are too large, or that the real one lacks, and can choose the wrong order."], "values": {"filled_shells": {"Sc 3d": {"electrons_per_atom": 1.8, "centre_eV": -1.34, "lower_mark_eV": -5.0, "upper_mark_eV": -0.2}, "Ti 3d": {"electrons_per_atom": 2.9, "centre_eV": -1.34, "lower_mark_eV": -3.9, "upper_mark_eV": -0.2}, "In 5s": {"electrons_per_atom": 1.1, "centre_eV": -6.12, "lower_mark_eV": -8.6, "upper_mark_eV": -2.6}, "In 5p": {"electrons_per_atom": 2.4, "centre_eV": -2.97, "lower_mark_eV": -6.9, "upper_mark_eV": -0.8}}, "states_at_the_fermi_level_per_eV_per_atom": 0.56, "mean_states_per_eV_per_atom_in_ranges_from_the_fermi_level": {"−1.5 to 0 eV": 0.69, "−0.3 to 0 eV": 0.82, "0 to 0.3 eV": 0.42, "0 to 1.5 eV": 0.77}, "shares_at_the_fermi_level_percent": {"Ti 3d": 57, "Sc 3d": 19, "In 5p": 18, "In 5s": 2, "the rest": 3}, "states_at_the_fermi_level_per_eV_per_atom_of_its_element": {"Sc 3d": 0.76, "Ti 3d": 1.13, "In 5s": 0.019, "In 5p": 0.18}}, "structure": {"cell": {"a": 7.137, "c": 5.824}, "sites": [["Sc", "2a", 0, 0, 0], ["Ti", "4d", 0, 0.5, 0.25], ["In", "8h", 0.2951, 0.2951, 0]], "relaxed_in": "r²SCAN", "starting_structure": "a calculated one from the Alexandria database"}, "ground_state": {"method": "r²SCAN", "program": "our DFT code", "energy_above_hull_meV_per_atom": 31, "magnetic_order": "antiferromagnetic"}, "notes_on_the_results": {"notes": ["Within 1.5 eV of the Fermi level the density of states, per eV and atom and averaged over about 0.1 eV, is highest (1.08) at +1.20 eV. Within 1.5 eV of the Fermi level it is lowest (0.40) at +0.20 eV."]}, "run_times": {"this_property": ["Our DFT code, r²SCAN single point with density of states (14 atoms, 150 k-points, 891-point k-mesh for the density of states, spin-polarised): 42 s on 16 vCPUs (AMD EPYC)."]}}